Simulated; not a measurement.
{"formula": "Cu2HgSnSe2S2", "space_group": "C2", "property": "lattice thermal conductivity", "of": {"temperature_K": 600}, "method": {"name": "the phonons' Boltzmann equation with three-phonon, four-phonon and isotope scattering but none by electrons, and wave-like tunnelling between branches, on forces from r²SCAN", "program": "The DFT code, phono3py 4.13 and FourPhonon 1.3, with our own scripts for the force constants", "known_error": "In our tests near 300 K, some in PBEsol, crystals that were too anharmonic for this method or had imaginary modes came out at 0.3 to 4 times the measured value."}, "notes": ["Se and S are ordered here on sites with like surroundings, over which a real sample may mix them at random. The conductivity is the ordered model's. Scattering by disorder is left out, so the disordered alloy's may be several times lower, above all where it mixes unlike masses.", "In r²SCAN the crystal has no gap, or one of under 0.1 eV. Heat that electrons carry, which is most of a good metal's, is left out, and so is their scattering of phonons. In our test, InAs, InSb and black phosphorus, whose calculated gaps are under 0.1 eV, came within 13% of their measured conductivities. Cu, TiC and θ-TaN came within 15% of the lattice's part in published calculations that have that scattering, but W was 4 times as high. Al was about 2 to 3.5 times as high as published even without it. TiN, HfN, TaC and NbC, which were checked for their high values, were 4 to 9 times as high as published lattice parts.", "The supercells' electrons are smeared by 0.2 eV, which weakens any anomaly that comes from the Fermi surface.", "Wavevectors q are in the reciprocal axes of the conventional cell.", "The values leave out spin–orbit coupling.", "The remaining notes are on the crystal's structure and ground state.", "r²SCAN puts Cu's and Ag's filled d levels too high, so such a compound's gap is typically 0.6 to 1.1 eV too narrow, and can close."], "caution": "Some of these results are doubtful; see the notes after them.", "values": {"conductivity_W_per_m_K": null}, "structure": {"cell": {"a": 12.547, "b": 5.716, "c": 5.73, "beta": 116.69}, "sites": [["Cu", "4c", 0.2502, 0, 0.2793], ["Hg", "2a", 0, 0.4961, 0], ["Sn", "2b", 0, 0.0124, 0.5], ["Se", "4c", 0.1445, 0.7621, 0.8853], ["S", "4c", 0.1389, 0.2444, 0.3974]], "relaxed_in": "r²SCAN", "starting_structure": "a calculated one from the Open Quantum Materials Database"}, "ground_state": {"method": "r²SCAN", "program": "dft", "energy_above_hull_meV_per_atom": 20, "magnetic_order": "none"}, "notes_on_the_results": {"notes": ["The conductivity isn't settled, since in displacements as large as thermal motion's at 600 K the cubic forces are 34.6% of the harmonic ones, and we trust force constants of the lattice at rest only up to 30%. The fitted force constants give no imaginary phonon.", "Its phonons' widths are on average 10.8% of their frequencies, where we trust this perturbation theory only up to 8%. Without four-phonon scattering, whose calculated rates are unsure once they are so high, the mean width would be 5.7%. The solution itself came to 0.73 W/(m K), as a mean over directions. That and the figures below may be far off, and count as no values. In our tests, crystals that were too anharmonic mostly came out at 0.4 to 0.9 times their measured conductivities, but CuI at 4 times. The force constants were fitted to the forces in 178 randomly displaced supercells, without the long-range forces of Born charges, which need a gap.", "By direction, the solution came to 0.70 W/(m K) along a, 0.73 along b and 0.82 along c, and its principal values are 0.64, 0.73 and 0.82. The lowest lies 8° from the normal to b and c.", "The heat capacity is 1.78 MJ/(m³ K). In displacements as large as classical thermal motion's, the cubic forces are 35% of the harmonic ones. The strongest bonds set that figure, which says little of a loosely held atom. Over all the modes, most of which carry little heat, the phonons' widths are on average 10.8% of their frequencies, and would be 5.7% without four-phonon scattering. Four-phonon collisions make 40% of the scattering of those that carry the heat.", "Half of the heat is carried by phonons below 21 cm⁻¹, and nine tenths below 75, in a spectrum that reaches 328 and whose widest gap runs from 274 to 305. Half is carried by free paths of over 33 nm, in modes that hold 0.22% of the heat capacity. Half is carried by phonons that are faster than 1.9 km/s, and half by those that live longer than 17 ps. These medians follow whichever modes still carry the heat, so more scattering can raise them.", "By frequency, 47% of the heat is carried below 20 cm⁻¹, and from there, in steps of 10 cm⁻¹, the shares are 23, 7, 2, 5, 4, 4, 3 and 3%, with 3% above 100. By branch, counted from the lowest at each wavevector, the first 6 carry 36, 26, 15, 3, 3 and 4%, and the other 18 together 14%.", "These are the 8 modes with the largest shares of the heat on this mesh of 1,210 wavevectors, each with its number of equivalent wavevectors, its frequency, speed and lifetime, and their joint share: branch 1 at q = (0, 0, 1/11), ×2, 10 cm⁻¹, 2.1 km/s, 100 ps, 5.1%; branch 3 at q = (0, 1/11, 0), ×2, 19 cm⁻¹, 3.5 km/s, 28 ps, 3.8%; branch 1 at q = (1/5, 0, −1/11), ×2, 10 cm⁻¹, 1.9 km/s, 80 ps, 3.6%; branch 2 at q = (0, 1/11, 0), ×2, 13 cm⁻¹, 2.2 km/s, 58 ps, 3.3%; branch 3 at q = (1/5, 0, 0), ×2, 22 cm⁻¹, 3.5 km/s, 23 ps, 3.2%; branch 2 at q = (1/5, 1/11, −1/11), ×4, 15 cm⁻¹, 2.0 km/s, 38 ps, 3.0%; branch 2 at q = (1/5, 0, 0), ×2, 13 cm⁻¹, 2.0 km/s, 55 ps, 2.5%; branch 3 at q = (0, 0, 1/11), ×2, 23 cm⁻¹, 3.6 km/s, 16 ps, 2.5%. The modes nearest Γ also stand for the longer waves that the mesh misses, so their shares, and those of the lowest frequencies, depend on the mesh. The four-phonon rates are sampled at random, so the lifetime and share of a mode that is scattered mostly that way can be far off.", "It would be 64% higher without four-phonon scattering, the same with one isotope of each element, and the same by relaxation times, which treat every collision as resisting the flow. Tunnelling between modes gives 19% of it, or 0.14 W/(m K), which is left out of the shares of the heat above. Our own correction for the longest sound waves, which phono3py's mesh samples poorly, gives 16% of the conductivity. In grains of 100 nm, whose walls scatter every phonon, it is 0.55 W/(m K), or 75% as much. Of the heat in those grains, tunnelling aside, half is carried below 27 cm⁻¹ and nine tenths below 84, and the lowest three branches carry 67%. With the bulk crystal's tunnelling, the conductivity within such a grain is 0.52 W/(m K) along a, 0.56 along b and 0.60 along c. Tunnelling isn't calculated again for the mean values without four-phonon scattering, with one isotope of each element and in grains, but is held at 0.14 W/(m K).", "By the fitted force constants, the lowest optical mode at Γ is 40 cm⁻¹, moving the atoms mostly along c, with 50% of its kinetic energy on Hg, 29% on Cu and 16% on Se; and the lowest mode of the waves that double the cell, at the zone-boundary point q = (1, 0, 0), is 30 cm⁻¹, moving the atoms mostly along b, with 74% of its kinetic energy on Hg and 10% on Se. Under 40 cm⁻¹ the fit can be off by tens of cm⁻¹, and can hide a weak instability.", "At 600 K its phonons are strongly damped. Heat then also shifts their frequencies, which is left out, and can change the value by a third or more.", "A separate calculation of its harmonic spectrum, by frozen waves, found no imaginary mode at its own wavevectors."]}, "run_times": {"this_property": ["Drawing of randomly displaced supercells: 2 s on 4 vCPUs (AMD EPYC).", "r²SCAN single point, 182 runs: from 15 s (24 atoms, 32 k-points) to 76 s (40 atoms, 60 k-points) on 16 vCPUs, summing to 91 min.", "phono3py and FourPhonon, phonon Boltzmann transport with three-phonon scattering and randomly sampled four-phonon processes, after a fit of force constants to given forces (8 atoms, 1,210 three-phonon q-points): 5.6 min on 16 vCPUs (AMD EPYC).", "Together these used 26 vCPU-hours."]}}